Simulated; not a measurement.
{"formula": "GaTe", "space_group": "C2/m", "property": "phonon spectrum", "method": {"name": "harmonic phonons by finite displacements in r²SCAN+rVV10", "program": "Our DFT code for the forces and phonopy 4.13 for the dynamical matrices, with our own scripts for the force constants, their interpolation and the sums", "known_error": "In our tests of r²SCAN, 11 of 136 crystals with a measured structure had an imaginary mode, and in 7 crystals whose lowest mode was at 20i to 73i cm⁻¹, VASP's lay within 9 cm⁻¹ of it. Those tests had phonopy's usual interpolation, and not this one, which hasn't been tested against measurement. It's least sure for the softest sound waves, which it can make too stiff or too soft, above all in layers, chains or molecules."}, "notes": ["The force constants are from frozen waves at 6 distinct wavevectors, on a superlattice that is at least 8 Å across.", "The LO–TO splitting is from Born charges and ε∞ found by perturbation theory in our DFT code with r²SCAN.", "The zone's boundary is listed only where a wave doubles the cell.", "A negative frequency is an imaginary one.", "Wavevectors q are in the reciprocal axes of the conventional cell.", "The values leave out spin–orbit coupling.", "The remaining notes are on the crystal's structure and ground state.", "A crystal with this formula and space group has been made, but this one began from another, predicted structure, and needn't have the same arrangement of atoms.", "Without spin–orbit coupling, a narrow gap in r²SCAN+rVV10 of a compound of Sb, Te, Hg or Tl can be too wide as well as too narrow."], "caution": "Some of these results are doubtful; see the notes after them.", "structure": {"cell": {"a": 10.175, "b": 4.069, "c": 6.975, "beta": 114.9}, "sites": [["Ga", "4i", 0.129, 0, 0.047], ["Te", "4i", 0.2108, 0, 0.7238]], "relaxed_in": "r²SCAN+rVV10", "starting_structure": "a calculated one from the Alexandria database"}, "values": {"has_imaginary_modes": true, "most_imaginary_frequency_cm-1": -13, "most_imaginary_at": "q = (1, 0, 0)", "highest_frequency_cm-1": 286, "optical_frequencies_at_gamma_cm-1": [72, 78, 128, 132, 150, 162, 167, 204, 286], "frequencies_at_zone_boundary_cm-1": {"q = (1, 0, 0)": [-13, 44, 47, 50, 91, 98, 160, 161, 171, 191, 204, 280], "q = (0, 0, 1/2)": [17, 29, 33, 71, 74, 125, 135, 149, 163, 166, 209, 286], "q = (1/2, 1/2, 0)": [24, 52, 73, 85, 90, 119, 145, 152, 168, 193, 199, 277], "q = (1, 0, 1/2)": [24, 47, 49, 57, 88, 95, 159, 160, 170, 187, 208, 280], "q = (1/2, 1/2, 1/2)": [30, 47, 70, 86, 89, 121, 146, 151, 167, 198, 198, 277]}, "dispersion_cm-1": {"(ζ, 0, 0)": {"ζ = 0": [0, 0, 0, 72, 78, 128, 150, 156, 162, 167, 205, 286], "ζ = 1/4*": [12, 15, 30, 70, 74, 123, 152, 162, 162, 167, 206, 285], "ζ = 1/2*": [24, 26, 49, 64, 69, 113, 156, 161, 168, 173, 206, 283], "ζ = 3/4*": [19, 36, 47, 57, 82, 104, 160, 160, 170, 185, 205, 281], "ζ = 1": [-13, 44, 47, 50, 91, 98, 160, 161, 171, 191, 204, 280]}, "(0, ζ, 0)": {"ζ = 0": [0, 0, 0, 72, 78, 128, 132, 150, 162, 195, 204, 286], "ζ = 1/4*": [25, 36, 53, 74, 94, 124, 134, 148, 170, 196, 196, 282], "ζ = 1/2*": [50, 55, 65, 74, 94, 117, 145, 156, 165, 196, 196, 277], "ζ = 3/4*": [28, 56, 72, 73, 91, 92, 150, 169, 173, 187, 199, 277], "ζ = 1": [-13, 44, 47, 50, 91, 98, 160, 161, 171, 191, 204, 280]}, "(0, 0, ζ)": {"ζ = 0": [0, 0, 0, 72, 78, 128, 133, 150, 162, 167, 210, 286], "ζ = 1/8*": [7, 11, 13, 71, 77, 128, 133, 150, 162, 167, 210, 286], "ζ = 1/4*": [13, 21, 24, 71, 75, 127, 134, 150, 162, 167, 210, 286], "ζ = 3/8*": [16, 27, 31, 71, 74, 125, 135, 149, 163, 166, 209, 286], "ζ = 1/2": [17, 29, 33, 71, 74, 125, 135, 149, 163, 166, 209, 286]}}, "density_of_states": {"bin_width_cm-1": 20, "percent_of_modes": [1, 9, 11, 12, 8, 6, 3, 13, 12, 12, 4, 0, 0, 5, 3], "percent_imaginary": 0.1}, "mean_frequency_cm-1": null, "zero_point_energy_meV_per_atom": null, "vibrational_entropy_J_per_K_mol_atoms": null, "isochoric_heat_capacity_J_per_K_mol_atoms": null}, "measured": ["Measured on GaTe (monoclinic, C2/m): highest zone-centre phonon 283.8 cm⁻¹ (angle-resolved polarized Raman).", "Measured on GaTe (monoclinic layered, C2/m): highest zone-centre phonon 280 cm⁻¹ (300 K, Raman spectroscopy)."], "ground_state": {"method": "r²SCAN+rVV10", "program": "our DFT code", "energy_above_hull_meV_per_atom": 89, "magnetic_order": "none"}, "notes_on_the_results": {"notes": ["For the interpolation, each force constant, apart from the dipoles' part, which is summed by Ewald's method, is shared among its pair's periodic images, with weights that fall as the seventh power of their distance, and the shares are then adjusted to meet Born and Huang's conditions of rotational invariance and zero stress. That leaves the modes at the superlattice's own wavevectors as they were calculated.", "There are imaginary modes at 1 of the 6 wavevectors that were calculated. The lowest calculated mode is 13i cm⁻¹ at the zone-boundary point q = (1, 0, 0). It has 71% of its kinetic energy on Te and 29% on Ga. Te moves furthest. So the crystal would probably distort at 0 K, unless zero-point motion prevents it. Heat can make such a structure stable, which harmonic phonons can't show.", "The optical frequencies at Γ are without the shift of the longitudinal modes, which takes none above the highest.", "The sums over the modes don't count as values, since they need every mode to be real. With every imaginary mode taken as a real one of the same size, the sums over the zone give a mean frequency of 129 cm⁻¹, a zero-point energy of 23.9 meV per atom, and at 298 K an entropy of 42.2 and a heat capacity of 23.9 J/(K·mol of atoms). The lowest gap in the spectrum runs from 210 to 276 cm⁻¹.", "The dispersion's lines are in the reciprocal axes of the conventional cell, and run from Γ up to the wave that doubles the primitive cell. A point with * is interpolated, which is least sure for the lowest branches, and can make a real mode imaginary, or an imaginary one real. At ζ = 0 the longitudinal modes have their shift for that direction. On a superlattice under 10 Å across, a low mode with * can be off by half or more, as one was in our test of HfVGe.", "The remaining notes are on the crystal's structure and ground state.", "The crystal lies 89 meV per atom above another structure of this formula, a measured one (COD 2107252) in space group C2/m too but with its atoms arranged differently."]}, "run_times": {"this_property": ["Our DFT code, r²SCAN+rVV10 single point (4 atoms, 480 k-points): 24 s on 4 vCPUs (AMD EPYC).", "Our DFT code, r²SCAN+rVV10 single point, 32 runs: from 9 s (4 atoms, 480 k-points) to 22 s (8 atoms, 240 k-points) on 16 vCPUs (AMD EPYC), summing to 8.3 min.", "Our DFT code, r²SCAN DFPT permittivity and Born charges with their ground state (4 atoms, 200 k-points, 1,200-point k-mesh for the density and further k-points of its own for the field's response): 73 s on 16 vCPUs (AMD EPYC).", "phonopy, phonon spectrum and thermal properties from given force constants (4 atoms): 2 s on 4 vCPUs (AMD EPYC).", "phonopy, phonon spectrum and thermal properties from given force constants (4 atoms): 8 s on 1 vCPU (Intel Xeon).", "phonopy, phonon density of states from given force constants (4 atoms): 3 s on 1 vCPU (Intel Xeon).", "phonopy, phonon dispersion from given force constants (4 atoms): 1 s on 1 vCPU (Intel Xeon).", "Together these used 2.6 vCPU-hours."]}}